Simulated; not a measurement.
{"formula": "SrNiIrZn", "space_group": "R3m", "property": "orbital make-up of the electronic states", "method": {"name": "r²SCAN, with Löwdin's projections of the states", "program": "our DFT code", "known_error": "In our tests on 61 crystals, our DFT code and VASP agreed within 0.05 eV on a centre and 1 point on a share nine times in ten, but another choice of orbitals often changes a share by 10 to 60% of itself, and typically moves a centre by 0.1 eV, or by 0.3 for an early metal's d and 0.7 for a metal's p."}, "notes": ["Our DFT code projects the states on free atoms' orbitals, made orthogonal by Löwdin's method, and our own script averages over energy, so counts and shares are approximate.", "A shell's centre is the mean energy of the middle 80% of its filled states, over all its element's atoms, and its marks are the means around their 10% and 90% points. Its count includes its share of the bonds, so a formally empty shell has one too.", "In our tests against measurement (in arXiv:1505.05245 and arXiv:2007.11150), r²SCAN put the d states of Zn and Cd 1.6 to 3.2 eV too high.", "Energies are from the Fermi level, and states are counted down to −12 eV, or −17 for Zn 3d. A shell may have gaps between its marks, so its centre is a mean and needn't be a level. Weight in a distant band can pull a mark far out, and the centre too.", "Densities of states are of both spins, and are converged to about 5%, except beside narrow peaks and in dips. Those at the Fermi level are averaged over about 0.1 eV, so beside a steep edge they take in its tail.", "The rest of the states lies in shells that aren't named, such as most elements' outer s, or in no orbital, as between the atoms. Most metals' empty p shells aren't projected on, so their neighbours' counts and shares take in part of that weight.", "The empty d shell of Sr is projected on for the shares, and not for the counts.", "The d shell of Sr is wide enough to take in part of the neighbours' states, so its weight at the Fermi level can be too high.", "These states are calculated without spin–orbit coupling, which would split Ir 5d."], "structure": {"cell": {"a": 4.231, "c": 15.666}, "sites": [["Sr", "3a", 0, 0, 0], ["Ni", "3a", 0, 0, 0.1891], ["Ir", "3a", 0, 0, 0.5087], ["Zn", "3a", 0, 0, 0.8093]], "relaxed_in": "r²SCAN", "starting_structure": "a calculated one from the Alexandria database"}, "values": {"filled_shells": {"Ni 3d": {"electrons_per_atom": 8.9, "centre_eV": -1.92, "lower_mark_eV": -3.5, "upper_mark_eV": -0.6}, "Ir 5d": {"electrons_per_atom": 8.5, "centre_eV": -2.54, "lower_mark_eV": -4.6, "upper_mark_eV": -0.7}, "Zn 3d": {"electrons_per_atom": 10.0, "centre_eV": -7.5, "lower_mark_eV": -7.7, "upper_mark_eV": -7.0}}, "states_at_the_fermi_level_per_eV_per_atom": 0.53, "mean_states_per_eV_per_atom_in_ranges_from_the_fermi_level": {"−1.5 to 0 eV": 0.98, "−0.3 to 0 eV": 0.41, "0 to 0.3 eV": 0.58, "0 to 1.5 eV": 0.6}, "shares_at_the_fermi_level_percent": {"Ni 3d": 37, "Ir 5d": 30, "Sr 4d": 10, "Zn 3d": 1, "the rest": 22}, "states_at_the_fermi_level_per_eV_per_atom_of_its_element": {"Sr 4d": 0.22, "Ni 3d": 0.79, "Ir 5d": 0.63, "Zn 3d": 0.017}}, "ground_state": {"method": "r²SCAN", "program": "our DFT code", "energy_above_hull_meV_per_atom": 41, "magnetic_order": "none"}, "notes_on_the_results": {"notes": ["Within 1.5 eV of the Fermi level the density of states, per eV and atom and averaged over about 0.1 eV, is highest (2.26) at −0.55 eV. It stays above half of that from −0.72 to −0.43 eV. Within 1.5 eV of the Fermi level it is lowest (0.37) at −0.25 eV."]}, "run_times": {"this_property": ["Our DFT code, r²SCAN single point with density of states, 2 runs (4 atoms, 10×10×10 k-mesh, 18×18×18 k-mesh for the density of states): 62 to 67 s each on 4 vCPUs (AMD EPYC).", "Of these, the runs added for the analysis of the shells (methods run: r²SCAN) used 4.5 vCPU-minutes.", "Of these, the runs added for the analysis of the Fermi level (methods run: r²SCAN) used 4.1 vCPU-minutes.", "A calculation may also rest on runs that weren't added for it."]}}